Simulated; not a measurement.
{"formula": "CdSO3", "space_group": "R-3", "property": "band gap", "method": {"name": "HSE06, without phonons or spin–orbit coupling, but for the values that name the coupling", "program": "dft", "known_error": "In our tests on crystals other than halides to which it gave 4 to 6 eV, HSE06 missed 14 measured band gaps by 0.4 eV on average, nearly always too narrow, and 28 edges of absorption by as much, either way."}, "notes": ["Coordinates of k are in the reciprocal axes of the conventional cell."], "structure": {"cell": {"a": 13.352, "c": 8.318}, "sites": [["Cd", "18f", 0.046, 0.2672, 0.0945], ["S", "18f", 0.0158, 0.1735, 0.6947], ["O", "18f", 0.0126, 0.7331, 0.3588], ["O", "18f", 0.0283, 0.8542, 0.1298], ["O", "18f", 0.0927, 0.5743, 0.3824]], "relaxed_in": "r²SCAN", "starting_structure": "a calculated one from the Materials Project"}, "values": {"band_gap_eV": 4.7, "gap_type": "indirect", "valence_top_at": "zone-boundary point k = (0.5, 0, 0.5)", "conduction_bottom_at": "Γ", "least_direct_gap_eV": 4.87, "least_direct_gap_at": "Γ", "band_gap_with_spin_orbit_eV": 4.7}, "ground_state": {"method": "r²SCAN", "program": "dft", "energy_above_hull_meV_per_atom": 110, "band_gap_eV": 3.68, "magnetic_order": "none"}, "notes_on_the_results": {"notes": ["Spin–orbit coupling doesn't change the gap in r²SCAN on this structure, and so is taken not to change HSE06's."]}, "run_times": {"this_property": ["HSE06 single point with band energies (30 atoms, 3×3×3 k-mesh, bands at 3 k-points): 45 s on 16 vCPUs (AMD EPYC).", "r²SCAN+SOC single point with band energies (30 atoms, 3×3×3 k-mesh, with a search for the band edges over many further k-points): 16 s on 16 vCPUs (AMD EPYC).", "Together these used 16 vCPU-minutes.", "Of these, the runs added for a study of the band edges with spin–orbit coupling (methods run: r²SCAN+SOC) used 4.3 vCPU-minutes.", "A calculation may also rest on runs that weren't added for it."]}}